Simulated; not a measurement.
{"formula": "Y2Be2GeO7", "space_group": "P-42_1m", "property": "electric field gradients and quadrupole couplings", "method": {"name": "r²SCAN", "program": "dft", "known_error": "In our tests on 74 crystals, 83 quadrupole couplings of various elements lay typically 10% from the measured ones, and within 25% four times in five, though small ones can be far off."}, "notes": ["The gradients are for atoms at rest. Vzz is the tensor's principal value of largest size. A coupling is the size of eQVzz/h, for the isotope's tabulated quadrupole moment Q (Stone, IAEA, INDC(NDS)-0833, 2021). A site's number counts its element's sites in the structure's order.", "The remaining notes are on the crystal's structure and ground state.", "The gap in r²SCAN is typically 20 to 30% too narrow, by our tests."], "values": {"sites": {"Y": {"Vzz_1e21_V_per_m2": -12.0, "asymmetry": 0.02}, "Be": {"Vzz_1e21_V_per_m2": -0.45, "asymmetry": 0.66, "isotope": "9Be", "quadrupole_coupling_size_MHz": 0.576, "highest_NQR_line_MHz": 0.308}, "Ge": {"Vzz_1e21_V_per_m2": -0.46, "asymmetry": 0.0, "isotope": "73Ge", "quadrupole_coupling_size_MHz": 2.19, "highest_NQR_line_MHz": 0.365}, "O1": {"Vzz_1e21_V_per_m2": 0.71, "asymmetry": 0.05, "Vzz_axis": "along c", "isotope": "17O", "quadrupole_coupling_size_MHz": 0.44, "highest_NQR_line_MHz": 0.132}, "O2": {"Vzz_1e21_V_per_m2": 1.11, "asymmetry": 0.7, "Vzz_axis": "at 43° to its shortest bond (to Be)", "isotope": "17O", "quadrupole_coupling_size_MHz": 0.69, "highest_NQR_line_MHz": 0.192}, "O3": {"Vzz_1e21_V_per_m2": 7.36, "asymmetry": 0.15, "Vzz_axis": "towards a neighbouring Ge", "isotope": "17O", "quadrupole_coupling_size_MHz": 4.56, "highest_NQR_line_MHz": 1.36}}}, "structure": {"cell": {"a": 7.393, "c": 4.785}, "sites": [["Y", "4e", 0.1585, 0.6585, 0.4949], ["Be", "4e", 0.3648, 0.8648, 0.0479], ["Ge", "2a", 0, 0, 0], ["O", "2c", 0, 0.5, 0.8138], ["O", "4e", 0.3577, 0.8577, 0.7182], ["O", "8f", 0.0814, 0.1711, 0.7842]], "relaxed_in": "r²SCAN", "starting_structure": "a measured one from the Crystallography Open Database"}, "ground_state": {"method": "r²SCAN", "program": "dft", "energy_above_hull_meV_per_atom": 0, "magnetic_order": "none"}, "notes_on_the_results": {"notes": ["By Löwdin's projections, O1's p orbital along the axis of Vzz holds 1.68 electrons, and the two across it 1.69 each on average; O2's p orbital along the axis of Vzz holds 1.67 electrons, and the two across it 1.70 each on average; O3's p orbital along the axis of Vzz holds 1.55 electrons, and the two across it 1.75 each on average. These counts move charge from anions to cations, so they compare only between sites with like neighbours, and to about 0.03 electron. In our tests an imbalance of under 0.2 electron followed the gradient poorly."]}, "run_times": {"this_property": ["r²SCAN single point with electric field gradients (24 atoms, 144 k-points): 17 s on 4 vCPUs (AMD EPYC).", "r²SCAN single point (24 atoms, 144 k-points): 26 s on 4 vCPUs (AMD EPYC).", "Together these used 2.9 vCPU-minutes."]}}